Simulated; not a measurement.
{"formula": "Y3Sb2As", "space_group": "I4/mmm", "property": "Bader charges", "method": {"name": "r²SCAN+rVV10, with Bader's analysis of the density", "program": "our DFT code", "known_error": "In our tests on over 100 crystals, our DFT code's and VASP's mean charges of an element differed by 0.01 e in the median, and by about 0.3 e at most, in perchlorates, where our DFT code's match a calculation with all the electrons."}, "notes": ["Sites are numbered by element in the order of the structure's list, and are given only where an element's atoms differ by 0.05 e or more.", "A Bader charge is not an oxidation state: in a salt it's usually smaller, and in an alloy it also counts how the atoms share the space.", "Our own script averages the atoms' charges, and gives any maximum of the density on a bond between two like atoms of a non-metal or metalloid to those atoms.", "Electrons between the atoms, as in an electride, count as an atom's unless the density has a maximum there.", "The values leave out spin–orbit coupling."], "structure": {"cell": {"a": 4.291, "c": 18.162}, "sites": [["Y", "2a", 0, 0, 0], ["Y", "4e", 0, 0, 0.3405], ["Sb", "4e", 0, 0, 0.168], ["As", "2b", 0, 0, 0.5]], "relaxed_in": "r²SCAN+rVV10", "starting_structure": "a calculated one from the Alexandria database"}, "values": {"mean_charges_e": {"Y": 1.76, "Sb": -1.72, "As": -1.86}, "charges_of_unlike_sites_e": {"Y1": 1.81, "Y2": 1.74}, "mean_basin_volumes_Å3": {"Y": 16.4, "Sb": 40.7, "As": 36.5}}, "ground_state": {"method": "r²SCAN+rVV10", "program": "our DFT code", "energy_above_hull_meV_per_atom": 34, "magnetic_order": "none"}, "run_times": {"this_property": ["Our DFT code, r²SCAN+rVV10 single point with Bader charges (6 atoms, 512 k-points): 21 s on 4 vCPUs (Intel Xeon)."]}}